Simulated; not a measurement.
{"material": "amorphous Sn₆₄In₃₆ oxide", "nominal_atomic_percent": {"In": 12.77, "O": 64.54, "Sn": 22.7}, "how_its_cells_were_made": "The learned potential PET-MAD-S 1.6 cooled 6 melts of about 100 atoms (starting temperature 3400 to 3800 K) at 74 to 250 K/ps, with its pressure corrected to DFT's, to 45% of their starting temperature, and then to 300 K in a few ps. VASP, in r²SCAN+rVV10 without spin, then relaxed each glass's atoms and volume at 0 K. Springs kept the hot anions from pairing. So fast a quench leaves more disorder than a real glass has, and the composition may really crystallise or unmix.", "cell": "Number 5 of 6. One cell's values scatter about the glass's.", "atoms_in_the_cell": {"In": 14, "O": 67, "Sn": 23}, "structure": {"method": "A learned potential's quench, last relaxed in r²SCAN+rVV10 by our DFT code.", "cubic_cell_side_angstrom": 11.04, "positions_angstrom": {"In": [[10.17, 5.97, 2.77], [1.72, 4.05, 4.49], [2.41, 7.32, 3.39], [9.12, 0.1, 8.63], [8.31, 0.89, 3.68], [9.83, 0.19, 0.82], [5.9, 1.92, 8.5], [1.93, 5.4, 0.83], [0.98, 0.49, 3.84], [7.67, 6.37, 5.26], [4.85, 7.89, 0.56], [2.54, 4.44, 7.6], [5.31, 6.94, 8.11], [9.78, 3.25, 5.68]], "O": [[3.45, 4.71, 5.65], [4.02, 7.78, 9.67], [3.14, 1.04, 0.45], [6.45, 4.94, 4.19], [10.31, 1.12, 2.76], [5.31, 1.12, 2.23], [3.18, 8.57, 7.48], [2.1, 5.38, 2.92], [4.13, 2.73, 9.38], [3.08, 3.58, 0.57], [6.48, 8.19, 5.48], [9.19, 7.26, 0.37], [0.98, 1.2, 9.13], [1.4, 7.09, 5.34], [8.48, 9.17, 7.68], [2.2, 10.98, 6.19], [0.36, 9.71, 4.76], [9.8, 9.62, 10.09], [8.09, 2.38, 4.95], [0.65, 10.18, 0.97], [2.68, 0.1, 2.76], [10.44, 10.97, 7.08], [4.65, 6.99, 3.39], [5.28, 10.58, 5.41], [7.29, 0.54, 7.75], [4.14, 5.3, 8.73], [1.48, 6.22, 8.1], [6.67, 3.8, 9.23], [1.15, 7.24, 10.77], [9.18, 1.47, 10.21], [8.35, 6.81, 3.22], [4.1, 5.86, 0.69], [2.58, 2.37, 7.09], [0.42, 8.5, 7.41], [10.21, 2.48, 7.68], [4.41, 0.42, 8.06], [2.3, 9.77, 9.81], [9.08, 4.17, 9.85], [6.56, 5.75, 6.97], [9.44, 9.37, 1.98], [10.99, 4.85, 1.15], [1.62, 2.62, 2.87], [3.11, 8.45, 1.6], [0.64, 4.54, 6.28], [1.36, 3.89, 9.44], [6.5, 1.43, 10.54], [0.45, 1.97, 5.24], [6.16, 4.11, 0.78], [5.41, 2.45, 6.47], [6.21, 9.37, 2.49], [8.31, 10.29, 5.14], [3.72, 2.06, 4.49], [9.59, 7.4, 5.62], [8.78, 3.17, 1.61], [5.84, 9.01, 8.11], [0.38, 2.2, 0.33], [0.47, 7.49, 2.45], [9.01, 5.0, 6.55], [4.67, 10.03, 11.01], [7.93, 0.51, 1.71], [10.51, 4.18, 3.79], [9.55, 6.66, 8.48], [3.22, 8.97, 4.45], [4.46, 3.82, 2.98], [7.18, 9.18, 0.01], [6.46, 6.82, 1.28], [7.04, 6.7, 9.44]], "Sn": [[7.85, 8.19, 1.77], [10.85, 8.37, 0.8], [5.16, 8.85, 4.12], [4.73, 4.36, 10.41], [3.94, 1.01, 6.17], [9.88, 9.34, 6.04], [8.49, 8.1, 9.6], [2.34, 2.26, 10.2], [6.21, 11.0, 0.91], [8.03, 5.22, 8.37], [1.9, 8.95, 5.96], [7.71, 3.01, 11.02], [10.76, 3.05, 2.05], [3.55, 2.01, 2.35], [5.03, 3.7, 4.97], [10.62, 2.91, 9.6], [5.52, 5.41, 2.37], [1.88, 7.91, 9.02], [2.63, 10.22, 0.89], [4.18, 9.74, 8.97], [0.86, 1.32, 7.11], [10.95, 6.4, 6.8], [6.84, 9.96, 6.6]]}}, "density": {"method": "The volume that VASP's r²SCAN+rVV10 gave after the learned potential's quench.", "known_error": "It was 4% from the measured density (root mean square) in 45 oxide glasses and dense films.", "g_per_cm3": 6.68}, "thermal_conductivity": {"method": "Calculated by the harmonic theory of Allen and Feldman, in r²SCAN+rVV10 without spin, by our plane-wave PAW DFT code. That relaxed the cell's atoms again at its volume, to 0.003 eV/Å, and found its force constants by perturbation theory, at 500 eV and Γ. They were interpolated to 4×4×4 wavevectors, with the long-ranged forces of the Born charges. A mode's diffusivity sums its couplings to the others by the heat flux, and we gave that sum's delta function a Gaussian's standard deviation of 1 meV, which is four spacings of the lower half of the modes. The modes have Bose–Einstein statistics, and the structure is frozen at every temperature. Anharmonicity, the long free paths of sound waves, any electrons' heat and a film's interfaces are left out.", "known_error": "It usually reads low, and it failed its check on films. For about 55 bulk oxide glasses at room temperature, it gave a median 0.8 of the measured value, and 0.65 to 1.1 for eight in ten. About a quarter of those were measured as diffusivities, which we multiplied by our own heat capacities. For 19 oxide and nitride films the median was 0.8 too, but that range was 0.5 to 1.6, and it predicted the changes between one laboratory's films no better than assuming none. In–Zn and In–Ga–Zn oxides read 0.45 to 0.75, and no oxide of Hf or Zr could be checked. Other temperatures are nearly unchecked, and the cold values can be much lower still, as Si₃N₄'s was at 100 K.", "at_300_k_w_per_m_k": 0.774, "along_x_y_and_z_at_300_k_w_per_m_k": [0.798, 0.791, 0.734], "by_temperature_w_per_m_k": {"100 K": 0.415, "150 K": 0.556, "200 K": 0.655, "250 K": 0.725, "300 K": 0.774, "400 K": 0.834, "500 K": 0.867, "600 K": 0.886}}, "dielectric_response": {"method": "Perturbation theory in r²SCAN+rVV10 by our DFT code, on a shifted 2×2×2 mesh, with the ions' part from the harmonic modes at Γ. One soft mode can dominate that part in a cell.", "known_error": "These weren't themselves checked against measurements. In 356 oxide cells both constants were a median 2% above those of a method in VASP, whose static constant erred by about 25% against measured oxides. That one was 1.6 to 1.8 times too high for five of nine films with much La or Zr, and only 0.4 to 0.6 of the four highest measured constants, those of Nb₂O₅, SrTa₂O₆, LaLuO₃ and a bismuth borate.", "electronic_dielectric_constant": 4.32, "static_dielectric_constant": 16.5, "mean_born_charges_e": {"In": 3.36, "O": -2.1, "Sn": 4.06}}, "notes_on_the_results": {"remarks": ["2 of the 6 melts showed Bragg peaks at first, and ended amorphous only when cooled again, faster."]}, "run_times": ["r²SCAN+rVV10 relaxation, perturbation theory with a field and Allen–Feldman sums in our DFT code (104 atoms): 658 s on 16 vCPUs (AMD EPYC)."]}